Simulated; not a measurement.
{"formula": "YMg4Ag5", "space_group": "P4/mmm", "property": "optical response and colour of a metal", "method": {"name": "r²SCAN", "program": "dft", "known_error": "In our tests on 21 metals, its reflectance near 633 nm missed the measured one by 4 percentage points in the median, but by 19 to 28 in copper, TiN and AuAl₂, and in an earlier test by 38 in VN."}, "notes": ["The spectrum is that of independent particles, without local fields or spin–orbit coupling. The free electrons' damping isn't calculated, but taken as 0.1 eV. The transitions between bands are smeared by 0.1 eV, and their lifetimes, which would smooth peaks and dips, are left out.", "A reflectance is a flat surface's at normal incidence, and the colour is that of its mirror reflection in daylight. They and ε are means over polarisations. The film is free-standing and has that mean ε, and the sunlight is AM1.5G. The sphere is far smaller than the wavelength, and a value for a range is a mean over photon energy. The dip is the lowest clear local minimum from 390 to 750 nm, and its place is only rough.", "r²SCAN puts the filled d bands of Ag too high, so any transitions from them begin too low, in a true metal by some tenths of an eV.", "The lowest plasmon is taken as the first energy at which ε₁ rises through zero with an ε₂ under 2, or under 5 if that zero is sharp. The strongest peak of energy loss can lie far higher. Over 8 eV ε₁ often grazes zero, so the plasmon can be many eV wide, and another zero could have counted. Its energy hasn't been tested against measurement."], "structure": {"cell": {"a": 3.363, "c": 16.986}, "sites": [["Y", "1a", 0, 0, 0], ["Mg", "2g", 0, 0, 0.2131], ["Mg", "2g", 0, 0, 0.4051], ["Ag", "1d", 0.5, 0.5, 0.5], ["Ag", "2h", 0.5, 0.5, 0.1194], ["Ag", "2h", 0.5, 0.5, 0.3101]], "relaxed_in": "r²SCAN", "starting_structure": "a calculated one from the Alexandria database"}, "values": {"unscreened_plasma_energy_of_free_electrons_eV": 6.55, "least_unscreened_plasma_energy_over_polarisations_eV": 6.08, "polarisation_of_plasmon_and_onset": "across c", "lowest_plasmon_eV": 9.4, "interband_onset_eV": null, "reflectance_percent": {"450 nm": 73, "550 nm": 62, "633 nm": 68, "650 nm": 70}, "permittivity_at_633_nm": {"ε1": -10, "ε2": 11}, "dip_in_reflectance": {"wavelength_nm": 570, "reflectance_percent": 60}, "interband_ε2": {"0.5 eV": 84, "0.75 eV": 30, "1 eV": 16, "1.25 eV": 12, "1.5 eV": 8.9, "2 eV": 10, "3 eV": 5.3, "5 eV": 3.2}, "plasmonic_quality_−ε1/ε2_at_633_nm": 0.93, "colour_CIELAB": {"L*": 84, "a*": 1, "b*": -6, "C*": 6}, "sunlight_absorbed_by_an_opaque_piece_percent": 22, "daylight_through_a_10_nm_film_percent": 29, "width_of_hyperbolic_range_eV": 0.0, "absorption_of_a_small_sphere_in_water_um2_per_um3": {"400 to 700 nm": 22, "700 to 1350 nm": 3.2}, "mean_interband_ε2_from_800_to_2500_nm": 23}, "ground_state": {"method": "r²SCAN", "program": "dft", "energy_above_hull_meV_per_atom": 25, "magnetic_order": "none"}, "notes_on_the_results": {"notes": ["The free electrons' plasma energy is 6.55 eV (6.8 across c and 6.1 along c). The plasmon is given for light polarised across c, where the crystal conducts best. With the transitions between bands, the lowest plasmon lies at 9.40 eV, where that polarisation's ε₁ rises through zero and ε₂, with the free electrons' part, is 1.3.", "Up to 8 eV, the mean ε₂ of the transitions between bands has a local peak of 15 at 2.3 eV. For light polarised across c, the ε₂ of the transitions between bands is already over 1 at 0.3 eV, the lowest energy that is looked at, so no onset is given. A clear window, in which it stays under 1 just above the plasmon, is looked for only where the plasmon lies under 5 eV.", "Between 0.5 and 5 eV, a small sphere of it in water absorbs with its most prominent peak at 2.08 eV, where its cross-section for each volume is 18 μm² per μm³ and ε is −5.5 + 8.1i for the polarisation that absorbs most. By 5 eV that cross-section has risen further, to 129. The sphere's plasmon needs ε₁ near −3.5 and a small ε₂."]}, "run_times": {"this_property": ["r²SCAN single point with independent-particle optics (10 atoms, 324 k-points, 162-point k-mesh for the optics, 137 bands, k·p interpolation between the k-points): 79 s on 4 vCPUs (AMD EPYC)."]}}